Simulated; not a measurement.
{"formula": "CdS", "space_group": "P6_3mc", "property": "an error bar on a formation energy", "method": {"name": "BEEF-vdW's ensemble, starting from the crystal as relaxed in r²SCAN+rVV10", "program": "VASP 6.6.1", "settings": {"compare": "elements"}, "run_in": "BEEF-vdW", "as_run": ["Energies in BEEF-vdW, by VASP. Each spread is one standard deviation over its ensemble of functionals, with the structures and densities held.", "The crystal was relaxed again in BEEF-vdW, and its volume grew by 6.0%."], "by_quantity": ["formation energy: BEEF-vdW, with its ensemble's spread"], "in_general": "The crystal, its elements and competing phases are relaxed in BEEF-vdW, a trained functional with an ensemble of variants (Wellendorff et al., 2012). Of our 124 nonmagnetic compounds, 65% had a measured enthalpy within one spread. BEEF-vdW's formation enthalpies were 0.18 eV per atom too shallow for insulators, 0.12 for carbides, nitrides and borides, and about right for intermetallics. The spread misses errors that all variants share, as in NiO. VASP gives the energies, their parts, forces and stresses, and ASE makes the ensemble's members from the parts. Our own scripts step the structures to their minima, take differences between phases, and work out the members' spread and shares."}, "notes": ["Energies in BEEF-vdW, by VASP. Each spread is one standard deviation over its ensemble of functionals, with the structures and densities held.", "It wasn't set against any competing phase."], "structure": {"cell": {"a": 4.146, "c": 6.731}, "sites": [["Cd", "2b", "1/3", "2/3", 0], ["S", "2b", "1/3", "2/3", 0.3773]], "relaxed_in": "r²SCAN+rVV10", "starting_structure": "a measured one from the Crystallography Open Database"}, "values": {"formation_energy_in_BEEF-vdW_in_eV_per_atom": -0.669, "spread_of_the_formation_energy_over_BEEF-vdW's_ensemble_in_eV_per_atom": 0.094}, "notes_on_the_results": {"notes": ["The crystal was relaxed again in BEEF-vdW, and its volume grew by 6.0%.", "Formation energy: −0.669 eV per atom, with a spread of 0.094, from hcp Cd (space group P6_3/mmc) and orthorhombic S₈ (space group Fddd)."], "on_the_method": {"uncertainty_of_the_calculation": {"formation energy": "0.09 eV per atom"}}}, "run_times": {"this_calculation": ["VASP, BEEF-vdW single point, 2 runs (4 atoms): 20 s (75 k-points, light settings) and 29 s (245 k-points) on 16 vCPUs (AMD EPYC).", "The learned potential PET-OMat, finite-difference Hessian to precondition DFT's relaxation (4 atoms): 8 s on 4 vCPUs (AMD EPYC).", "VASP, BEEF-vdW relaxation (4 atoms, 75 k-points, 4 steps): 71 s on 16 vCPUs (AMD EPYC).", "VASP, BEEF-vdW single point with its error ensemble, 2 runs: 30 s (4 atoms, 245 k-points) and 50 s (2 atoms, 2,890 k-points) on 16 vCPUs (AMD EPYC).", "VASP, BEEF-vdW single point with its error ensemble (32 atoms, 32 k-points): 2.8 min on 32 vCPUs (AMD EPYC).", "Together these used 2.4 vCPU-hours."]}}